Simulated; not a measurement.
{"series": "Loss of PH3 from MH2(PH3) as a neutral molecule, in the gas", "what_changes": "the central atom, M", "about": "These values are gathered from the members' own records, and the series may have further members that aren't given here. A pair of members is compared in the methods that have both. The methods disagree on it if two put it in opposite orders, each by more than any stated margin, and it's otherwise too close to tell if one is within that margin. Signs are counted likewise. A percentage is null where the mean size is within the margin. Agreement between methods doesn't show that they're right.", "quantities": [{"quantity": "the reaction's enthalpy at 298 K, in kJ/mol", "methods_and_checks": ["Single points, in Gaussian bases, on PBE0-D3(BJ) structures, with shared vibrational and spin–orbit terms. CCSD(T) is in a triple-zeta basis, with MP2's correction to quadruple zeta. A member may never have been made. The check that follows covers only the members that are marked as within it. On 25 measured binding enthalpies of neutral ligands (mostly CO on transition metals, and amines and ethers on group 13), ωB97M-V is off by a mean of 13 kJ/mol (12%), and misses the marks that were set beforehand."], "members": [{"member": "SiH2(PH3)", "ωB97M-V": 95.8, "PBE0-D3(BJ)": 124.9, "r²SCAN-D4": 126.1, "ωB97M(2)": 97.5, "CCSD(T)": 93.9}, {"member": "GeH2(PH3)", "ωB97M-V": 77.5, "PBE0-D3(BJ)": 100.0, "r²SCAN-D4": 104.7, "ωB97M(2)": 83.4, "CCSD(T)": 80.4}, {"member": "SnH2(PH3)", "ωB97M-V": 58.8, "PBE0-D3(BJ)": 73.6, "r²SCAN-D4": 75.3, "ωB97M(2)": 62.8, "CCSD(T)": 58.5}], "agreement": {"margin": 4.0, "all methods": {"on_each_member's_sign": {"agree": 3, "disagree": 0}, "on_each_pair's_order": {"agree": 3, "disagree": 0}}, "PBE0-D3(BJ) against ωB97M-V": {"on_each_member's_sign": {"agree": 3, "disagree": 0}, "on_each_pair's_order": {"agree": 3, "disagree": 0}, "mean_difference": 22.1, "mean_absolute_difference_as_percent_of_the_mean_size": 28.6, "mean_absolute_difference_in_changes_between_members_as_percent_of_their_mean_size": 38.6}, "r²SCAN-D4 against ωB97M-V": {"on_each_member's_sign": {"agree": 3, "disagree": 0}, "on_each_pair's_order": {"agree": 3, "disagree": 0}, "mean_difference": 24.7, "mean_absolute_difference_as_percent_of_the_mean_size": 31.9, "mean_absolute_difference_in_changes_between_members_as_percent_of_their_mean_size": 37.3}, "ωB97M(2) against ωB97M-V": {"on_each_member's_sign": {"agree": 3, "disagree": 0}, "on_each_pair's_order": {"agree": 3, "disagree": 0}, "mean_difference": 3.87, "mean_absolute_difference_as_percent_of_the_mean_size": 5.0, "mean_absolute_difference_in_changes_between_members_as_percent_of_their_mean_size": 11.4}, "CCSD(T) against ωB97M-V": {"on_each_member's_sign": {"agree": 3, "disagree": 0}, "on_each_pair's_order": {"agree": 3, "disagree": 0}, "mean_difference": 0.233, "mean_absolute_difference_as_percent_of_the_mean_size": 2.2, "mean_absolute_difference_in_changes_between_members_as_percent_of_their_mean_size": 13.0}}}, {"quantity": "the length of the bond that breaks, in Å", "methods_and_checks": ["Relaxed in PBE0-D3(BJ), in the DFT code. On 33 measured gas-phase bond lengths, PBE0-D3(BJ) is off by a mean of 0.009 Å (0.5%), and passes the marks that were set beforehand."], "members": [{"member": "SiH2(PH3)", "PBE0-D3(BJ)": 2.29}, {"member": "GeH2(PH3)", "PBE0-D3(BJ)": 2.403}, {"member": "SnH2(PH3)", "PBE0-D3(BJ)": 2.672}]}]}